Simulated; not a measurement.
{"material": "amorphous SiO₂/largely crystalline HfO₂ with an oxide layer of 75% Ta and 25% Ca", "family": "dipole layers between amorphous silica and largely crystalline hafnia", "design": {"dopant": "Ca", "codopant": "Ta", "share": 75}, "added_cations_1e14_per_cm2": {"Ca": 1.81, "Ta": 5.44}, "method": "Learned potentials made this structure. NEP89 quenched the two films, and PET-MAD relaxed them, and then, with every mass set to 25 u, melted the middle of the stack at 5000 K, held it at 3200 K for 4.5 ps, cooled it to 1400 K in 9 ps and then to 100 K, and relaxed it. r²SCAN at 500 eV (PAW, Γ point, dipole correction) then relaxed it for up to 12 steps, towards 0.12 eV/Å. Atoms tagged 0 stayed where the potentials put them, and those tagged 2 moved as one body. The undoped stacks' and crystalline oxides' values were calculated beforehand in the DFT code, with the same PAW files. A threshold shift is the vacuum step of a blank, which is the same stack with a layer of HfO₂, less this stack's.", "check_against_measurements": "This method missed its check: for six elements, differences between mean shifts were 0.32 V off, where 0.25 was allowed and predicting no change gives 0.44. That supports a large change's direction, and not its size. The other quantities are unchecked. No measured shift was compared for Ca.", "limits": "There is no silicon channel, gate metal or fixed charge, and the layer was put at the interface by hand. The potentials have no explicit long-range electrostatics. PET-MAD's energies favour large dipoles more than r²SCAN's do, so it probably exaggerates differences between layers. The slab's free faces can set its gap. The melt's height is fixed by an assumed volume for each oxide, which the added thickness mostly repeats.", "note": "This is one small glass. Its step scatters from glass to glass by 0.6 to 1.2 V, depending on the layer, so only the mean of many is a prediction. A state's shares are as the DFT code divides it among the atoms, and another division would give other shares.", "zero_of_the_shifts": "The blank only adds HfO₂ to HfO₂, which should shift nothing, yet its vacuum step lies 0.26 ± 0.05 V from that of the stack with no layer, for an unknown cause. So the zero of these shifts is unsure by about that much, and those from the blank were mostly more negative than the measured ones.", "threshold_shift_of_all_cells_V": {"mean": -0.268, "standard_error": 0.07, "cells": 128, "mean_from_the_stack_with_no_layer": -0.003}, "r2SCAN": {"vacuum_step_hafnia_less_silica_eV": -0.173, "slab_gap_eV": 3.581, "highest_filled_state_shares": {"O": 0.95, "Si": 0.0, "Hf": 0.05, "Ta": 0.0, "Ca": 0.0}, "lowest_empty_state_shares": {"O": 0.38, "Si": 0.02, "Hf": 0.08, "Ta": 0.52, "Ca": 0.0}, "threshold_shift_V": -0.712, "largest_force_left_eV_per_angstrom": 0.118, "dopants": {"Ca": {"effective_coordination_number": 5.09, "oxygen_bond_angstrom": 2.313, "share_of_its_oxygens_on_Si": 0.18, "share_of_its_oxygens_on_Hf": 0.55}, "Ta": {"effective_coordination_number": 4.48, "oxygen_bond_angstrom": 1.919, "share_of_its_oxygens_on_Si": 0.12, "share_of_its_oxygens_on_Hf": 0.64}}, "Si_O_Si_bridges": 47, "oxygens_on_one_Si": 3, "O_O_bonds": 0}, "structure_from_the_learned_potentials": {"cell_angstrom": [10.5, 10.5, 29.0], "elements": "O Si O O O O Si O O O Si O O Si O O Si Si Si O O Si O O O Si Si O Si O O O Si O O Si Si O O Si O Si O Si O O O O Si Si O O Si O O Si O O Si O O O O O O O Si O O O Si O O O Hf O O O O O Hf O O Hf O O Hf O O O Hf O O O Hf O O O Hf O Hf O O O O O O O O O O O Hf O O Hf Hf Hf O O Hf O O Hf Hf Hf Hf Hf Hf Hf O O O Hf Hf Hf O O O O O O Hf O O O O Ta Ta O O Ta O Ta O O O O O O Ca Ca O O Ta O O Ta O", "tags": "0100100010110011011101001011001101001001100010000001001000010111011011111122122211121122122121122121112221121222221121222221212221111111211112121111111111111111111111111", "positions_angstrom": [[7.891, 5.193, 6.16], [9.311, 1.869, 10.222], [6.822, 0.282, 7.89], [1.609, 0.13, 7.841], [1.924, 1.549, 10.095], [0.536, 1.276, 5.719], [8.693, 3.921, 6.824], [8.406, 7.182, 7.862], [3.444, 9.331, 11.72], [0.491, 7.145, 7.754], [8.909, 4.736, 9.911], [7.794, 1.769, 9.706], [2.058, 3.404, 5.21], [9.74, 7.282, 8.8], [9.813, 6.1, 9.929], [7.01, 8.873, 9.761], [4.563, 2.6, 8.099], [2.324, 8.346, 11.058], [2.253, 5.33, 11.784], [7.424, 5.183, 10.324], [5.439, 8.671, 7.594], [9.878, 9.472, 10.956], [3.94, 5.146, 5.072], [1.858, 6.798, 5.481], [2.614, 5.375, 10.068], [4.308, 0.776, 5.77], [6.099, 5.915, 10.857], [0.916, 9.142, 11.339], [6.03, 9.64, 8.744], [7.02, 7.79, 5.687], [6.035, 9.878, 11.986], [1.153, 7.646, 14.553], [7.302, 1.797, 8.156], [9.753, 8.757, 9.493], [4.41, 7.724, 5.326], [0.564, 7.515, 6.158], [7.059, 8.739, 11.379], [9.622, 7.086, 5.53], [4.414, 2.258, 5.022], [3.135, 2.393, 10.774], [5.046, 3.226, 18.03], [1.221, 1.483, 8.643], [6.127, 2.892, 8.197], [3.434, 6.524, 5.808], [5.6, 4.861, 12.012], [3.928, 3.719, 7.144], [5.436, 10.142, 5.413], [4.317, 1.161, 7.362], [8.194, 6.815, 6.281], [3.628, 3.622, 5.556], [8.135, 2.38, 6.872], [8.614, 8.886, 11.839], [0.884, 2.815, 6.14], [3.536, 6.479, 7.418], [10.14, 1.561, 8.875], [1.424, 10.497, 6.219], [8.848, 4.271, 8.385], [2.868, 0.084, 5.482], [5.616, 8.594, 5.977], [9.495, 3.426, 10.74], [0.703, 9.109, 5.9], [6.492, 7.257, 11.708], [2.631, 3.533, 11.785], [4.883, 10.328, 9.69], [10.112, 3.799, 6.051], [4.058, 2.866, 9.583], [3.452, 6.466, 9.109], [1.507, 2.741, 7.656], [5.004, 6.268, 9.706], [4.014, 1.326, 11.713], [4.622, 10.336, 11.293], [2.83, 7.943, 9.543], [1.758, 9.209, 16.902], [3.997, 8.207, 17.914], [10.035, 0.516, 22.449], [8.288, 9.899, 22.162], [3.074, 2.562, 16.574], [6.536, 9.577, 23.974], [8.286, 7.176, 21.97], [8.283, 1.926, 21.963], [10.086, 4.788, 18.64], [6.633, 2.528, 15.865], [0.948, 3.333, 17.833], [4.784, 8.43, 23.551], [10.237, 5.983, 20.241], [6.439, 7.902, 16.613], [1.284, 8.432, 23.555], [1.284, 4.653, 22.165], [6.202, 8.69, 19.334], [4.784, 9.9, 22.159], [8.284, 3.177, 23.549], [1.5, 0.5, 14.773], [8.285, 4.651, 22.162], [1.425, 5.726, 18.319], [6.509, 4.673, 18.71], [3.036, 1.884, 23.918], [3.039, 7.136, 23.927], [10.294, 5.606, 15.643], [6.535, 5.765, 22.453], [2.992, 0.763, 20.283], [10.116, 10.089, 18.378], [1.33, 0.837, 18.214], [4.782, 4.652, 22.163], [6.531, 7.137, 23.922], [6.534, 1.885, 23.916], [4.219, 0.614, 15.12], [6.571, 0.268, 16.654], [4.781, 7.177, 21.967], [3.147, 8.523, 20.216], [4.782, 1.926, 21.962], [10.031, 1.883, 23.921], [1.284, 9.901, 22.162], [3.034, 0.516, 22.447], [1.281, 7.179, 21.972], [8.266, 5.502, 18.013], [8.14, 1.932, 19.943], [8.286, 8.429, 23.553], [0.846, 1.994, 16.188], [3.033, 9.578, 23.975], [1.281, 1.928, 21.965], [4.783, 3.177, 23.548], [10.036, 9.576, 23.978], [10.032, 7.134, 23.931], [1.475, 7.041, 19.915], [10.034, 5.767, 22.456], [1.253, 2.146, 19.81], [1.283, 3.179, 23.551], [6.536, 0.514, 22.447], [3.033, 5.767, 22.455], [4.721, 7.245, 19.787], [0.882, 8.808, 19.206], [2.967, 3.242, 19.584], [6.433, 0.815, 20.328], [3.0, 4.255, 17.774], [4.518, 7.051, 16.341], [4.775, 1.981, 19.794], [6.534, 4.325, 23.976], [3.152, 5.965, 20.327], [9.466, 2.763, 15.782], [10.042, 0.694, 20.194], [5.771, 5.905, 15.037], [10.034, 4.324, 23.978], [2.863, 9.778, 18.69], [3.032, 4.325, 23.978], [8.8, 8.585, 17.685], [0.884, 5.199, 12.754], [9.982, 3.258, 19.958], [4.932, 4.838, 13.777], [7.014, 9.253, 17.803], [2.95, 5.602, 15.976], [2.275, 7.003, 11.875], [8.159, 1.78, 16.682], [9.826, 0.521, 16.572], [4.903, 1.658, 16.397], [6.278, 5.928, 20.223], [8.094, 2.99, 18.133], [4.69, 3.186, 14.447], [4.419, 0.672, 18.116], [1.405, 3.505, 14.852], [6.52, 3.272, 20.124], [8.451, 6.758, 16.207], [2.919, 2.006, 13.79], [3.239, 5.412, 13.289], [3.772, 8.381, 15.054], [2.066, 9.138, 15.122], [4.781, 5.751, 18.051], [9.682, 0.599, 11.163], [1.299, 5.422, 14.648], [8.197, 0.459, 18.465]]}, "structure_after_r2SCAN": {"cell_angstrom": [10.5, 10.5, 29.0], "elements": "O Si O O O O Si O O O Si O O Si O O Si Si Si O O Si O O O Si Si O Si O O O Si O O Si Si O O Si O Si O Si O O O O Si Si O O Si O O Si O O Si O O O O O O O Si O O O Si O O O Hf O O O O O Hf O O Hf O O Hf O O O Hf O O O Hf O O O Hf O Hf O O O O O O O O O O O Hf O O Hf Hf Hf O O Hf O O Hf Hf Hf Hf Hf Hf Hf O O O Hf Hf Hf O O O O O O Hf O O O O Ta Ta O O Ta O Ta O O O O O O Ca Ca O O Ta O O Ta O", "tags": "0100100010110011011101001011001101001001100010000001001000010111011011111122122211121122122121122121112221121222221121222221212221111111211112121111111111111111111111111", "positions_angstrom": [[7.891, 5.193, 6.16], [9.307, 1.863, 10.227], [6.822, 0.282, 7.89], [1.609, 0.13, 7.841], [1.938, 1.494, 10.08], [0.536, 1.276, 5.719], [8.693, 3.921, 6.824], [8.406, 7.182, 7.862], [3.436, 9.265, 11.734], [0.491, 7.145, 7.754], [8.916, 4.732, 9.912], [7.793, 1.767, 9.702], [2.058, 3.404, 5.21], [9.74, 7.282, 8.8], [9.819, 6.098, 9.924], [7.015, 8.868, 9.754], [4.563, 2.6, 8.099], [2.307, 8.306, 11.035], [2.228, 5.278, 11.733], [7.428, 5.173, 10.307], [5.439, 8.671, 7.594], [9.872, 9.457, 10.96], [3.94, 5.146, 5.072], [1.858, 6.798, 5.481], [2.609, 5.338, 10.022], [4.308, 0.776, 5.77], [6.086, 5.869, 10.847], [0.916, 9.135, 11.324], [6.03, 9.64, 8.744], [7.02, 7.79, 5.687], [6.03, 9.83, 11.984], [1.318, 7.395, 14.443], [7.302, 1.797, 8.156], [9.748, 8.756, 9.488], [4.41, 7.724, 5.326], [0.564, 7.515, 6.158], [7.053, 8.698, 11.369], [9.622, 7.086, 5.53], [4.414, 2.258, 5.022], [3.147, 2.336, 10.752], [4.985, 2.75, 17.717], [1.221, 1.483, 8.643], [6.127, 2.892, 8.197], [3.434, 6.524, 5.808], [5.558, 4.778, 11.933], [3.928, 3.719, 7.144], [5.436, 10.142, 5.413], [4.317, 1.161, 7.362], [8.194, 6.815, 6.281], [3.628, 3.622, 5.556], [8.135, 2.38, 6.872], [8.61, 8.851, 11.835], [0.884, 2.815, 6.14], [3.536, 6.479, 7.418], [10.142, 1.564, 8.879], [1.424, 10.497, 6.219], [8.848, 4.271, 8.385], [2.868, 0.084, 5.482], [5.616, 8.594, 5.977], [9.493, 3.418, 10.736], [0.703, 9.109, 5.9], [6.493, 7.214, 11.694], [2.605, 3.47, 11.725], [4.864, 10.28, 9.69], [10.112, 3.799, 6.051], [4.067, 2.84, 9.579], [3.454, 6.444, 9.101], [1.507, 2.741, 7.656], [5.004, 6.253, 9.69], [4.016, 1.264, 11.678], [4.616, 10.275, 11.297], [2.836, 7.926, 9.526], [2.03, 9.002, 16.571], [3.988, 7.785, 17.752], [9.945, 0.03, 22.19], [8.197, 9.414, 21.903], [2.987, 2.127, 16.281], [6.445, 9.092, 23.715], [8.196, 6.691, 21.711], [8.192, 1.441, 21.704], [10.055, 4.396, 18.319], [6.528, 1.934, 15.482], [0.92, 2.922, 17.602], [4.694, 7.945, 23.292], [10.179, 5.519, 19.948], [6.405, 7.502, 16.487], [1.194, 7.946, 23.296], [1.193, 4.168, 21.906], [6.141, 8.215, 19.234], [4.694, 9.415, 21.9], [8.194, 2.692, 23.29], [1.404, 0.219, 14.519], [8.195, 4.166, 21.904], [1.425, 5.306, 18.05], [6.429, 4.218, 18.451], [2.945, 1.399, 23.659], [2.949, 6.651, 23.668], [10.31, 5.38, 15.61], [6.444, 5.28, 22.194], [2.904, 0.311, 20.038], [10.032, 9.662, 18.155], [1.221, 0.426, 17.976], [4.692, 4.167, 21.904], [6.441, 6.652, 23.663], [6.443, 1.4, 23.657], [4.032, 0.145, 14.869], [6.42, -0.205, 16.503], [4.69, 6.692, 21.708], [3.034, 8.042, 20.002], [4.692, 1.441, 21.704], [9.941, 1.398, 23.662], [1.194, 9.416, 21.903], [2.944, 0.03, 22.188], [1.191, 6.694, 21.713], [8.191, 5.012, 17.736], [8.033, 1.51, 19.689], [8.196, 7.944, 23.294], [0.739, 1.569, 15.978], [2.943, 9.092, 23.716], [1.191, 1.443, 21.706], [4.693, 2.692, 23.289], [9.946, 9.091, 23.719], [9.942, 6.649, 23.672], [1.421, 6.599, 19.659], [9.944, 5.282, 22.197], [1.162, 1.721, 19.564], [1.192, 2.694, 23.292], [6.446, 0.029, 22.188], [2.943, 5.282, 22.196], [4.652, 6.762, 19.58], [0.861, 8.325, 18.771], [2.908, 2.779, 19.323], [6.343, 0.348, 20.041], [2.95, 3.817, 17.53], [4.516, 6.698, 16.176], [4.696, 1.53, 19.55], [6.443, 3.84, 23.717], [3.063, 5.487, 20.081], [9.36, 2.355, 15.601], [9.967, 0.229, 19.96], [5.817, 5.476, 14.966], [9.943, 3.839, 23.72], [2.791, 9.337, 18.494], [2.942, 3.84, 23.719], [8.708, 8.151, 17.552], [0.835, 5.086, 12.646], [9.851, 2.801, 19.593], [4.848, 4.578, 13.678], [6.93, 8.835, 17.719], [2.988, 5.185, 15.749], [2.21, 6.955, 11.82], [8.041, 1.307, 16.422], [9.733, 0.076, 16.343], [4.804, 1.167, 16.166], [6.218, 5.456, 19.981], [7.823, 2.5, 17.844], [4.62, 2.878, 14.187], [4.306, 0.244, 17.873], [1.276, 3.25, 14.691], [6.407, 2.825, 19.889], [8.322, 6.364, 15.983], [2.765, 1.801, 13.68], [3.198, 5.317, 13.184], [3.938, 7.963, 14.792], [2.292, 8.918, 14.811], [4.71, 5.291, 17.847], [9.665, 0.582, 11.158], [1.281, 5.165, 14.55], [8.121, 0.039, 18.22]]}, "run_times": ["melt and quench of 2 cells with the learned potential PET-MAD, 64 runs (169 atoms): 2,121 to 4,996 s each on 4 vCPUs (AMD EPYC, Intel Xeon).", "r²SCAN relaxation, 128 runs (169 atoms): 104 to 1,045 s each on 16 vCPUs (AMD EPYC, Intel Xeon).", "HSE06 single point, 4 runs (169 atoms): 406 to 755 s each on 16 vCPUs (AMD EPYC)."]}